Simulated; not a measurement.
{"formula": "V3(PO4)2", "space_group": "P2_1/c", "property": "band gap", "method": {"name": "HSE06, without phonons or spin–orbit coupling", "program": "dft", "known_error": "In our tests on seven magnetic oxides of Ti or V, HSE06's gap was 0.9 to 2.2 eV wider than the measured one."}, "notes": ["Whether the gap is direct is judged in the zone of the magnetic cell, which is twice as large as the crystal's primitive cell and folds its bands.", "Excitations within a partly filled d shell can absorb light far below this gap.", "The remaining notes are on the crystal's structure and ground state.", "r²SCAN+U can choose the wrong magnetic order, or give one to a crystal that really has none."], "values": {"band_gap_eV": 3.29, "gap_type": "indirect", "least_direct_gap_eV": 3.32, "sizes_of_the_largest_moments_within_atomic_spheres_μB": {"V": 2.31}}, "structure": {"cell": {"a": 5.327, "b": 8.265, "c": 9.184, "beta": 124.16}, "sites": [["V", "2a", 0, 0, 0], ["V", "4e", 0.0019, 0.1433, 0.6118], ["P", "4e", 0.348, 0.6994, 0.3092], ["O", "4e", 0.2018, 0.5831, 0.1515], ["O", "4e", 0.2069, 0.629, 0.7484], ["O", "4e", 0.2652, 0.6469, 0.4389], ["O", "4e", 0.3085, 0.2036, 0.1012]], "relaxed_in": "r²SCAN+U (U = 1 eV on V)", "starting_structure": "a calculated one from the Materials Project"}, "ground_state": {"method": "r²SCAN+U", "program": "dft", "energy_above_hull_meV_per_atom": 81, "band_gap_eV": 2.28, "magnetic_order": "antiferromagnetic"}, "notes_on_the_results": {"notes": ["The remaining notes are on the crystal's structure and ground state.", "Another structure of this formula, one from the Materials Project in space group P2_1/c too but with its atoms arranged differently, lies 57 meV per atom below the crystal."]}, "run_times": {"this_property": ["HSE06 single point with band energies (52 atoms, 16 k-points, bands at 2 k-points, spin-polarised): 2.4 min on 32 vCPUs (AMD EPYC)."]}}